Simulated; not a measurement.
{"property": "binding energies and charge levels of a defect pair", "host": "diamond", "formula": "C", "space_group": "Fd-3m", "defect": "N on a site of C next to N on a site of C", "symbol": "N_C–N_C", "method": "The defects' values and the gaps are calculated by DFT, and not measured. The main ones are the hybrid HSE06's, with r²SCAN's beside them where those were obtained. The program is the DFT code, a plane-wave PAW code, at 420 eV, with one mean-value k-point in each supercell. In every functional the cell is held at r²SCAN's lattice, and the host's sites and the distances between them are r²SCAN's. At each charge r²SCAN relaxed many starts in the small cell (sites, bonds made or broken, spins and random moves), and the best of those in the main cell. HSE06 then relaxed the best few at the charges that might be stable, with further starts where a carrier might settle on one atom. In the main cell the lowest states' energies add r²SCAN's change from that k-point to a 2×2×2 mesh. Charged cells have Kumagai and Oba's correction (Phys. Rev. B 89, 195205), by our own code, with the static permittivity. Band edges are the perfect crystal's in the same functional, a hybrid's from a coarse mesh plus r²SCAN's change to a fine one, and they aren't shifted to the measured gap. As a check of the size, r²SCAN's lowest structures were relaxed again in the large cell. There is no spin–orbit coupling, dispersion term or vibrational energy. Each run's spin is collinear and fixed. Open shells with no net spin were tried only on dangling bonds in a covalent crystal, or where some moments had turned over by themselves. Holes on separate anions were mostly tried only with parallel spins, so their net spin is undecided.", "known_error": "Against 60 measured levels of pairs, most of them in Si and none a deep one in an oxide, this method's HSE06 missed by 0.09 eV on average and by at most 0.42, so close levels or spins may be in the wrong order, and 14 of the 60 came out metastable or at or beyond a band's edge. Against 18 measured binding energies HSE06 missed by 0.21 eV on average and by at most 0.74, nearly always binding too strongly. Other functionals' values weren't checked against measurements. Levels in wide-gap oxides and nitrides are probably less sure, since they move with the share of exact exchange. The large cell moved about 95% of r²SCAN's levels and bindings by 0.09 eV or less, though it tends to move a layered host's further. Searching 61 defects again, with three times the random moves, found a lower state in HSE06 for 5 of them, by 0.2 to 0.5 eV, and at 7 of 183 stable charges.", "definitions": "The two parts are nearest neighbours of their kinds of site, and an interstitial lies beside its partner or on an atom beside it. A binding energy is the separate parts' energy less the pair's, so it's positive where they attract. At a fixed charge the parts share it in the cheapest way that their counted states allow, which may leave a hole (h⁺) or an electron (e⁻) to the crystal. At a given Fermi level each has its own stable charge, and electrons come and go at that level. A neutral defect is the lowest of its neutral state and its charged ones with their carriers given to the crystal, at the band's edge or self-trapped. Each charge has the lowest sites, shape and spin that were found for it, so a level may join states on unlike sites. Levels are thermodynamic. Stable charges, structures and unlabelled values are HSE06's. A level at or just beyond an edge is of a localised state, and may lie inside the real gap, above all where HSE06's is too narrow. Another functional's values are for the same charges, from its own valence band, and may lie outside its own gap. They're left out where no such state was obtained in it, or its lowest isn't counted. A state isn't counted if a carrier has over 30% of its weight spread on the far half of the atoms, so shallow, hydrogen-like levels are missing, and such a donor or acceptor shows as charged across the gap. Nor is one in which the host breaks down at an extreme charge, by joining its anions with more holes than the parts bring or by further atoms leaving their sites, though most that have a milder charge's shape do count, as do most pairs with v_O at +2. Such states weren't searched in full. A state's energy is its cell's less the perfect cell's, with its electrons exchanged at the valence band's top and no reservoir for its atoms. Its nearest atoms are in Å from its middle. An atom's moment is the spin in its share of the cell, which can be a neighbour's dangling bond's. A small v is a vacancy.", "notes_with_values_in_HSE06_unless_they_name_another_method": [], "band_gap_eV": {"HSE06": 5.3, "r2SCAN": 4.36}, "binding_energies": {"at_fixed_charge": [{"reaction": "N_C(0) + N_C(+1) → N_C–N_C(+1)", "binding_eV": {"HSE06": 1.76, "r2SCAN": 1.73, "r2SCAN_in_the_large_cell": 1.73}}, {"reaction": "N_C(0) + N_C(0) → N_C–N_C(0)", "binding_eV": {"HSE06": 3.97, "r2SCAN": 3.67, "r2SCAN_in_the_large_cell": 3.67}}], "by_fermi_level_in_HSE06": [{"fermi_level": "the valence band's top", "reaction": "N_C(+1) + N_C(+1) + e⁻ → N_C–N_C(+1)", "binding_eV": {"HSE06": -1.68}}, {"fermi_level": "mid-gap", "reaction": "N_C(+1) + N_C(+1) + 2 e⁻ → N_C–N_C(0)", "binding_eV": {"HSE06": 2.4}}, {"fermi_level": "the conduction band's bottom", "reaction": "N_C(-1) + N_C(-1) → N_C–N_C(0) + 2 e⁻", "binding_eV": {"HSE06": 2.54}}], "between_neutral_defects_in_HSE06": {"binding_eV": {"HSE06": 3.97}, "with_their_carriers_in_the_crystal": []}}, "stable_charges_in_HSE06": [1, 0], "charge_transition_levels": [{"transition": "(+1/0)", "above_valence_band_eV": {"HSE06": 1.23, "r2SCAN": 0.86, "r2SCAN_in_the_large_cell": 0.84}, "below_conduction_band_in_HSE06_eV": 4.07}], "parts_alone": {"N_C": {"stable_charges_in_HSE06": [1, 0, -1], "charge_transition_levels": [{"transition": "(+1/0)", "above_valence_band_eV": {"HSE06": 3.44, "r2SCAN": 2.8, "r2SCAN_in_the_large_cell": 2.79}, "below_conduction_band_in_HSE06_eV": 1.87}, {"transition": "(0/-1)", "above_valence_band_eV": {"HSE06": 4.59, "r2SCAN": 4.04, "r2SCAN_in_the_large_cell": 4.01}, "below_conduction_band_in_HSE06_eV": 0.71}]}}, "states": [{"method": "HSE06, with r²SCAN's change to the finer mesh in its energy", "charge": 2, "stable_for_fermi_levels_eV": null, "net_spin_μB": 0, "structure": "One N lies on a 4-fold site of C, with 1 N at 1.55 Å and 3 C at 1.56 Å. One N lies on a 4-fold site of C, with 1 N at 1.55 Å and 3 C at 1.56 Å. Those two atoms are 1.55 Å apart.", "energy_eV": {"HSE06": -262.532}, "of_which_Kumagai_Oba_correction_eV": 1.247}, {"method": "HSE06, with r²SCAN's change to the finer mesh in its energy", "charge": 1, "stable_for_fermi_levels_eV": [0.0, 1.23], "net_spin_μB": 1, "structure": "One N lies on a 4-fold site of C, with 3 C at 1.48 Å. One N lies on a 4-fold site of C, with 3 C at 1.48 Å. Those two atoms are 2.01 Å apart. Its largest moments, in μB, are 0.42 on N and 0.42 on N.", "energy_eV": {"HSE06": -263.002}, "of_which_Kumagai_Oba_correction_eV": 0.306, "nearest_atoms": ["N -0.58 0.58 -0.58", "N 0.58 -0.58 0.58", "C -1.36 -0.41 -1.36", "C 0.41 1.36 -1.36", "C -0.41 -1.36 1.36", "C 1.36 0.41 1.36", "C -1.36 1.36 0.41", "C 1.36 -1.36 -0.41"]}, {"method": "HSE06, with r²SCAN's change to the finer mesh in its energy", "charge": 0, "stable_for_fermi_levels_eV": [1.23, 5.3], "net_spin_μB": 0, "structure": "One N lies 0.33 Å from a 4-fold site of C, with 3 C at 1.44 Å. One N lies 0.33 Å from a 4-fold site of C, with 3 C at 1.44 Å. Those two atoms are 2.20 Å apart.", "energy_eV": {"HSE06": -261.771}, "of_which_Kumagai_Oba_correction_eV": 0, "nearest_atoms": ["N -0.64 0.64 -0.64", "N 0.64 -0.64 0.64", "C 1.36 0.38 1.36", "C -1.36 -0.38 -1.36", "C 0.38 1.36 -1.36", "C -0.38 -1.36 1.36", "C -1.36 1.36 0.38", "C 1.36 -1.36 -0.38"]}, {"method": "HSE06, with r²SCAN's change to the finer mesh in its energy", "charge": -2, "stable_for_fermi_levels_eV": null, "net_spin_μB": 0, "structure": "One N lies 0.41 Å from a 4-fold site of C, with 2 C at 1.33 to 1.34 Å. One N lies 0.36 Å from a 4-fold site of C, with 3 C at 1.43 to 1.45 Å. Those two atoms are 2.15 Å apart.", "energy_eV": {"HSE06": -249.309}, "of_which_Kumagai_Oba_correction_eV": 1.218}], "search": {"charges_tried": [-2, -1, 0, 1, 2, 3, 4], "r2SCAN_relaxations_in_the_small_cell": 232, "r2SCAN_relaxations_in_the_main_cell": 17, "HSE06_relaxations": 7}, "host_crystal": {"lattice": "relaxed in r²SCAN", "primitive_cell_Å": ["0.0000 1.7800 -1.7800", "-1.7800 -1.7800 0.0000", "0.0000 1.7800 1.7800"], "atoms_Å": ["C -1.3350 0.4450 -1.3350", "C -0.4450 1.3350 1.3350"], "static_permittivity_in_r2SCAN_xx_yy_zz": [5.8, 5.8, 5.8], "supercells": {"small": {"atoms": 96, "nearest_image_Å": 8.7}, "main": {"atoms": 216, "nearest_image_Å": 10.7, "matrix": [[-3, 0, 3], [-3, 0, -3], [-3, -6, -3]], "k_point": [0.23, -0.23, -0.25]}, "large": {"atoms": 512, "nearest_image_Å": 14.2}}}, "run_times": ["search of many r²SCAN relaxations, four at a time, in the small cell, 9 runs (96 atoms): 170 to 524 s each on 16 vCPUs (AMD EPYC).", "r²SCAN relaxation, in the main cell, 21 runs: 18 to 84 s each on 8 vCPUs (AMD EPYC).", "HSE06 band edges, in the primitive cell (2 atoms): 8 s on 32 vCPUs (AMD EPYC).", "r²SCAN band edges, in the primitive cell, 2 runs (2 atoms): 6 to 27 s each on 32 vCPUs (AMD EPYC).", "HSE06 relaxation, in the main cell, 8 runs: 4 to 9 s each on one H100.", "r²SCAN single point, in the main cell on 2×2×2 k-points, 12 runs: 30 to 96 s each on 16 vCPUs (AMD EPYC).", "r²SCAN single point, in the main cell, 4 runs: 21 to 48 s each on 8 vCPUs (AMD EPYC).", "r²SCAN relaxation, in the large cell: 44 s on 32 vCPUs (AMD EPYC).", "r²SCAN relaxation, in the large cell, 3 runs: 5 to 8 s each on one H100."]}